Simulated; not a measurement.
{"material": "amorphous P₂Zn₂O₇ on 4H-SiC", "family": "amorphous insulators on GaN and silicon carbide", "design": {"channel": "4H-SiC", "host": "P", "guest": "Zn", "share": 0.5, "nitrogen": 0}, "what": "one periodic stack of amorphous P₂Zn₂O₇ and 4H-SiC(0001), with two interfaces", "formula": "Zn20C120H24O82P20Si120", "method": "Quenched from the melt with the learned potential PET-MAD, and partly relaxed in r²SCAN with the channel's inner planes held. The barriers use this stack's line-up, HSE06 edges for the channel, and dielectric-dependent PBE0 edges for the vibrating glass. The channel is two mirrored halves, whose backs are capped with hydrogen and face each other across a gap.", "check_against_measurements": {"summary": "Barriers for holes were compared with 18 photoemission values from three groups, mostly of simple oxides on GaN. A change of insulator within one group's values was 0.63 eV off, against 1.03 eV for predicting no change, but among the metal oxides alone it was hardly better than predicting no change. Barriers for electrons failed the same check (1.6 eV off, no better than no change), and oxynitrides, the interface's own dipole and the other properties are unchecked.", "properties": {"barrier for holes": {"bar": "missed, with an error in a change of 0.63 eV, where 0.5 was allowed and predicting no change gives 1.03", "least_change_taken_as_resolved": "0.65 eV"}}, "failed": {"barrier for electrons": "an error in a change of 1.63 eV, against a bar of 0.50 and 1.60 for predicting no change"}}, "known_limit": "Against 12 measured cases on GaN and SiC, ten of this method's conduction edges were within about 0.8 eV, as often high as low. MgO's was about 3 eV too low, and that of an oxide of Al and Ti 1.5 eV too high. So a change in the barrier for electrons between insulators was no better than predicting none.", "caveats": ["By our own rule, a cell is partly crystallised if its cations' strongest Bragg peak is over half a perfect crystal's. Glassy ones have 0.15 to 0.4 of it, and some lie between.", "The hybrid's gaps of these glasses can miss those of real films by about 2 eV either way. Silica's is 9.9 eV against a measured 8.9 (Afanas'ev and Stesmans, 2000), and MgO's barriers on GaN are 2.3 eV for holes and 0.1 for electrons, against a measured 1.2 and 2.8 (Supardan and colleagues, 2019)."], "quench_ps": 14.1, "partly_crystallised": false, "strongest_bragg_peak_of_the_cations": 0.225, "barriers_ev": {"electrons": 1.64, "holes": 2.786}, "r2scan_gap_at_one_k_point_ev": 1.702, "largest_force_left_ev_angstrom": 0.277, "structure_from_learned_potential": {"lattice_angstrom": [[9.228, 5.328, 0.0], [-9.228, 5.328, 0.0], [0.0, 0.0, 48.226]], "sites_fractional": [["Si", 0.9997, 0.5023, 0.5663], ["Si", 0.1615, 0.8304, 0.5684], ["Si", 0.0017, 0.0107, 0.5715], ["Si", 0.1681, 0.3385, 0.5671], ["Si", 0.3333, 0.6681, 0.5692], ["Si", 0.3336, 0.1722, 0.5706], ["Si", 0.4976, 0.5022, 0.5688], ["Si", 0.6652, 0.8377, 0.5697], ["Si", 0.5034, 0.0044, 0.5665], ["Si", 0.6662, 0.3332, 0.566], ["Si", 0.8367, 0.6699, 0.5675], ["Si", 0.8324, 0.1693, 0.5658], ["C", 0.1674, 0.6685, 0.5549], ["C", 0.3316, 0.0014, 0.5577], ["C", 0.1694, 0.1701, 0.5557], ["C", 0.3347, 0.5051, 0.5545], ["C", 0.4993, 0.8357, 0.5555], ["C", 0.4992, 0.3344, 0.5558], ["C", 0.6687, 0.6708, 0.5566], ["C", 0.8322, 0.0017, 0.5558], ["C", 0.6659, 0.1683, 0.5529], ["C", 0.832, 0.5015, 0.5544], ["C", 0.0006, 0.8394, 0.556], ["C", 0.9981, 0.3356, 0.5543], ["Si", 0.1672, 0.6669, 0.5159], ["Si", 0.3323, 0.0002, 0.5167], ["Si", 0.1675, 0.1669, 0.5166], ["Si", 0.3337, 0.5011, 0.516], ["Si", 0.5, 0.8334, 0.5162], ["Si", 0.4988, 0.3332, 0.5163], ["Si", 0.6672, 0.6678, 0.5166], ["Si", 0.8333, 0.9997, 0.5165], ["Si", 0.6665, 0.1666, 0.5148], ["Si", 0.8329, 0.5003, 0.5154], ["Si", 0.0, 0.835, 0.5165], ["Si", 0.9998, 0.3338, 0.5155], ["C", 0.1667, 0.5, 0.5031], ["C", 0.3333, 0.8333, 0.5031], ["C", 0.1667, 1.0, 0.5031], ["C", 0.3333, 0.3333, 0.5031], ["C", 0.5, 0.6667, 0.5031], ["C", 0.5, 0.1667, 0.5031], ["C", 0.6667, 0.5, 0.5031], ["C", 0.8333, 0.8333, 0.5031], ["C", 0.6667, 1.0, 0.5031], ["C", 0.8333, 0.3333, 0.5031], ["C", 0.0, 0.6667, 0.5031], ["C", 0.0, 0.1667, 0.5031], ["Si", 0.1667, 0.5, 0.4638], ["Si", 0.3333, 0.8333, 0.4638], ["Si", 0.1667, 1.0, 0.4638], ["Si", 0.3333, 0.3333, 0.4638], ["Si", 0.5, 0.6667, 0.4638], ["Si", 0.5, 0.1667, 0.4638], ["Si", 0.6667, 0.5, 0.4638], ["Si", 0.8333, 0.8333, 0.4638], ["Si", 0.6667, 1.0, 0.4638], ["Si", 0.8333, 0.3333, 0.4638], ["Si", 0.0, 0.6667, 0.4638], ["Si", 0.0, 0.1667, 0.4638], ["C", 0.1667, 0.6667, 0.4508], ["C", 0.3333, 0.0, 0.4508], ["C", 0.1667, 0.1667, 0.4508], ["C", 0.3333, 0.5, 0.4508], ["C", 0.5, 0.8333, 0.4508], ["C", 0.5, 0.3333, 0.4508], ["C", 0.6667, 0.6667, 0.4508], ["C", 0.8333, 0.0, 0.4508], ["C", 0.6667, 0.1667, 0.4508], ["C", 0.8333, 0.5, 0.4508], ["C", 0.0, 0.8333, 0.4508], ["C", 0.0, 0.3333, 0.4508], ["Si", 0.1667, 0.6667, 0.4116], ["Si", 0.3333, 0.0, 0.4116], ["Si", 0.1667, 0.1667, 0.4116], ["Si", 0.3333, 0.5, 0.4116], ["Si", 0.5, 0.8333, 0.4116], ["Si", 0.5, 0.3333, 0.4116], ["Si", 0.6667, 0.6667, 0.4116], ["Si", 0.8333, 0.0, 0.4116], ["Si", 0.6667, 0.1667, 0.4116], ["Si", 0.8333, 0.5, 0.4116], ["Si", 0.0, 0.8333, 0.4116], ["Si", 0.0, 0.3333, 0.4116], ["C", 1.0, 0.5, 0.3987], ["C", 0.1667, 0.8333, 0.3987], ["C", 0.0, 0.0, 0.3987], ["C", 0.1667, 0.3333, 0.3987], ["C", 0.3333, 0.6667, 0.3987], ["C", 0.3333, 0.1667, 0.3987], ["C", 0.5, 0.5, 0.3987], ["C", 0.6667, 0.8333, 0.3987], ["C", 0.5, 1.0, 0.3987], ["C", 0.6667, 0.3333, 0.3987], ["C", 0.8333, 0.6667, 0.3987], ["C", 0.8333, 0.1667, 0.3987], ["Si", 1.0, 0.5, 0.3594], ["Si", 0.1667, 0.8333, 0.3594], ["Si", 0.0, 0.0, 0.3594], ["Si", 0.1667, 0.3333, 0.3594], ["Si", 0.3333, 0.6667, 0.3594], ["Si", 0.3333, 0.1667, 0.3594], ["Si", 0.5, 0.5, 0.3594], ["Si", 0.6667, 0.8333, 0.3594], ["Si", 0.5, 1.0, 0.3594], ["Si", 0.6667, 0.3333, 0.3594], ["Si", 0.8333, 0.6667, 0.3594], ["Si", 0.8333, 0.1667, 0.3594], ["C", 0.1667, 0.6667, 0.3463], ["C", 0.3333, 0.0, 0.3463], ["C", 0.1667, 0.1667, 0.3463], ["C", 0.3333, 0.5, 0.3463], ["C", 0.5, 0.8333, 0.3463], ["C", 0.5, 0.3333, 0.3463], ["C", 0.6667, 0.6667, 0.3463], ["C", 0.8333, 0.0, 0.3463], ["C", 0.6667, 0.1667, 0.3463], ["C", 0.8333, 0.5, 0.3463], ["C", 0.0, 0.8333, 0.3463], ["C", 0.0, 0.3333, 0.3463], ["H", 0.1667, 0.6667, 0.3241], ["H", 0.3333, 0.0, 0.3241], ["H", 0.1667, 0.1667, 0.3241], ["H", 0.3333, 0.5, 0.3241], ["H", 0.5, 0.8333, 0.3241], ["H", 0.5, 0.3333, 0.3241], ["H", 0.6667, 0.6667, 0.3241], ["H", 0.8333, 0.0, 0.3241], ["H", 0.6667, 0.1667, 0.3241], ["H", 0.8333, 0.5, 0.3241], ["H", 0.0, 0.8333, 0.3241], ["H", 0.0, 0.3333, 0.3241], ["Si", 0.0029, 0.4962, 0.9991], ["Si", 0.171, 0.8354, 0.999], ["Si", 0.0047, 0.0048, 0.0006], ["Si", 0.1674, 0.3331, 0.0], ["Si", 0.3363, 0.6711, 0.9984], ["Si", 0.3338, 0.1638, 0.0001], ["Si", 0.5046, 0.5033, 0.9978], ["Si", 0.6725, 0.8371, 0.9985], ["Si", 0.5036, 0.0011, 0.9991], ["Si", 0.6673, 0.3309, 0.9997], ["Si", 0.8418, 0.6691, 0.9986], ["Si", 0.8348, 0.1677, 0.0009], ["C", 0.1678, 0.6666, 0.0125], ["C", 0.3368, 0.9997, 0.0133], ["C", 0.1704, 0.1692, 0.0141], ["C", 0.3364, 0.5028, 0.012], ["C", 0.5041, 0.8343, 0.0125], ["C", 0.5012, 0.3347, 0.0125], ["C", 0.6724, 0.6689, 0.0115], ["C", 0.8356, 0.0008, 0.0134], ["C", 0.6675, 0.1657, 0.0141], ["C", 0.8363, 0.5001, 0.0123], ["C", 0.004, 0.8356, 0.013], ["C", 0.0023, 0.3329, 0.0139], ["Si", 0.1669, 0.6666, 0.0515], ["Si", 0.334, 0.9998, 0.0519], ["Si", 0.1674, 0.1673, 0.0523], ["Si", 0.334, 0.5007, 0.0513], ["Si", 0.5008, 0.8335, 0.0515], ["Si", 0.5003, 0.3337, 0.0515], ["Si", 0.6676, 0.667, 0.0512], ["Si", 0.8333, 0.9998, 0.0521], ["Si", 0.6663, 0.1666, 0.0523], ["Si", 0.8336, 0.4998, 0.0515], ["Si", 0.0006, 0.8334, 0.0518], ["Si", 0.0006, 0.3334, 0.0523], ["C", 0.1667, 0.5, 0.0652], ["C", 0.3333, 0.8333, 0.0652], ["C", 0.1667, 1.0, 0.0652], ["C", 0.3333, 0.3333, 0.0652], ["C", 0.5, 0.6667, 0.0652], ["C", 0.5, 0.1667, 0.0652], ["C", 0.6667, 0.5, 0.0652], ["C", 0.8333, 0.8333, 0.0652], ["C", 0.6667, 1.0, 0.0652], ["C", 0.8333, 0.3333, 0.0652], ["C", 0.0, 0.6667, 0.0652], ["C", 0.0, 0.1667, 0.0652], ["Si", 0.1667, 0.5, 0.1044], ["Si", 0.3333, 0.8333, 0.1044], ["Si", 0.1667, 1.0, 0.1044], ["Si", 0.3333, 0.3333, 0.1044], ["Si", 0.5, 0.6667, 0.1044], ["Si", 0.5, 0.1667, 0.1044], ["Si", 0.6667, 0.5, 0.1044], ["Si", 0.8333, 0.8333, 0.1044], ["Si", 0.6667, 1.0, 0.1044], ["Si", 0.8333, 0.3333, 0.1044], ["Si", 0.0, 0.6667, 0.1044], ["Si", 0.0, 0.1667, 0.1044], ["C", 0.1667, 0.6667, 0.1175], ["C", 0.3333, 0.0, 0.1175], ["C", 0.1667, 0.1667, 0.1175], ["C", 0.3333, 0.5, 0.1175], ["C", 0.5, 0.8333, 0.1175], ["C", 0.5, 0.3333, 0.1175], ["C", 0.6667, 0.6667, 0.1175], ["C", 0.8333, 0.0, 0.1175], ["C", 0.6667, 0.1667, 0.1175], ["C", 0.8333, 0.5, 0.1175], ["C", 0.0, 0.8333, 0.1175], ["C", 0.0, 0.3333, 0.1175], ["Si", 0.1667, 0.6667, 0.1566], ["Si", 0.3333, 0.0, 0.1566], ["Si", 0.1667, 0.1667, 0.1566], ["Si", 0.3333, 0.5, 0.1566], ["Si", 0.5, 0.8333, 0.1566], ["Si", 0.5, 0.3333, 0.1566], ["Si", 0.6667, 0.6667, 0.1566], ["Si", 0.8333, 0.0, 0.1566], ["Si", 0.6667, 0.1667, 0.1566], ["Si", 0.8333, 0.5, 0.1566], ["Si", 0.0, 0.8333, 0.1566], ["Si", 0.0, 0.3333, 0.1566], ["C", 1.0, 0.5, 0.1696], ["C", 0.1667, 0.8333, 0.1696], ["C", 0.0, 0.0, 0.1696], ["C", 0.1667, 0.3333, 0.1696], ["C", 0.3333, 0.6667, 0.1696], ["C", 0.3333, 0.1667, 0.1696], ["C", 0.5, 0.5, 0.1696], ["C", 0.6667, 0.8333, 0.1696], ["C", 0.5, 1.0, 0.1696], ["C", 0.6667, 0.3333, 0.1696], ["C", 0.8333, 0.6667, 0.1696], ["C", 0.8333, 0.1667, 0.1696], ["Si", 1.0, 0.5, 0.2088], ["Si", 0.1667, 0.8333, 0.2088], ["Si", 0.0, 0.0, 0.2088], ["Si", 0.1667, 0.3333, 0.2088], ["Si", 0.3333, 0.6667, 0.2088], ["Si", 0.3333, 0.1667, 0.2088], ["Si", 0.5, 0.5, 0.2088], ["Si", 0.6667, 0.8333, 0.2088], ["Si", 0.5, 1.0, 0.2088], ["Si", 0.6667, 0.3333, 0.2088], ["Si", 0.8333, 0.6667, 0.2088], ["Si", 0.8333, 0.1667, 0.2088], ["C", 0.1667, 0.6667, 0.2219], ["C", 0.3333, 0.0, 0.2219], ["C", 0.1667, 0.1667, 0.2219], ["C", 0.3333, 0.5, 0.2219], ["C", 0.5, 0.8333, 0.2219], ["C", 0.5, 0.3333, 0.2219], ["C", 0.6667, 0.6667, 0.2219], ["C", 0.8333, 0.0, 0.2219], ["C", 0.6667, 0.1667, 0.2219], ["C", 0.8333, 0.5, 0.2219], ["C", 0.0, 0.8333, 0.2219], ["C", 0.0, 0.3333, 0.2219], ["H", 0.1667, 0.6667, 0.2441], ["H", 0.3333, 0.0, 0.2441], ["H", 0.1667, 0.1667, 0.2441], ["H", 0.3333, 0.5, 0.2441], ["H", 0.5, 0.8333, 0.2441], ["H", 0.5, 0.3333, 0.2441], ["H", 0.6667, 0.6667, 0.2441], ["H", 0.8333, 0.0, 0.2441], ["H", 0.6667, 0.1667, 0.2441], ["H", 0.8333, 0.5, 0.2441], ["H", 0.0, 0.8333, 0.2441], ["H", 0.0, 0.3333, 0.2441], ["O", 0.4744, 0.9665, 0.8449], ["O", 0.9949, 0.5233, 0.6006], ["Zn", 0.0011, 0.4782, 0.6687], ["O", 0.0179, 0.6728, 0.9232], ["O", 0.6912, 0.6002, 0.6492], ["Zn", 0.4771, 0.8348, 0.6259], ["P", 0.0687, 0.182, 0.7196], ["O", 0.4245, 0.1234, 0.8886], ["O", 0.6863, 0.9857, 0.7573], ["O", 0.3178, 0.8631, 0.7605], ["Zn", 0.7698, 0.2912, 0.8499], ["O", 0.6756, 0.1723, 0.6436], ["O", 0.5462, 0.7089, 0.7031], ["O", 0.1624, 0.3288, 0.9662], ["Zn", 0.037, 0.2021, 0.6292], ["Zn", 0.1856, 0.8613, 0.7906], ["P", 0.1868, 0.5057, 0.7208], ["P", 0.3803, 0.9692, 0.7378], ["O", 0.8307, 0.1743, 0.9677], ["O", 0.3484, 0.175, 0.6052], ["O", 0.1589, 0.3488, 0.5993], ["O", 0.3302, 0.5231, 0.8721], ["O", 0.0907, 0.3302, 0.7293], ["O", 0.3216, 0.1543, 0.9669], ["O", 0.7155, 0.4335, 0.6792], ["O", 0.5616, 0.514, 0.8774], ["P", 0.3422, 0.1962, 0.8985], ["O", 0.8765, 0.0814, 0.6565], ["Zn", 0.9972, 0.3144, 0.9447], ["O", 0.292, 0.074, 0.6536], ["O", 0.4305, 0.897, 0.7135], ["O", 0.2906, 0.4972, 0.6965], ["Zn", 0.2563, 0.4911, 0.6292], ["O", 0.6204, 0.376, 0.7794], ["P", 0.3415, 0.2112, 0.637], ["O", 0.8116, 0.1757, 0.6002], ["O", 0.9208, 0.84, 0.9251], ["O", 0.5366, 0.031, 0.6014], ["O", 0.6477, 0.8364, 0.6038], ["O", 0.3424, 0.0378, 0.8091], ["O", 0.8979, 0.5081, 0.7824], ["P", 0.8327, 0.1231, 0.6824], ["O", 0.0089, 0.4841, 0.9658], ["Zn", 0.4462, 0.952, 0.8845], ["P", 0.9195, 0.5658, 0.8152], ["P", 0.6403, 0.0833, 0.7697], ["O", 0.1939, 0.5113, 0.9165], ["O", 0.3105, 0.0453, 0.7252], ["O", 0.9239, 0.4458, 0.8319], ["O", 0.8271, 0.8282, 0.7431], ["Zn", 0.6738, 0.846, 0.7295], ["O", 0.6123, 0.9839, 0.9099], ["O", 0.5015, 0.4992, 0.9645], ["Zn", 0.3264, 0.3249, 0.9512], ["Zn", 0.6631, 0.2213, 0.9557], ["O", 0.0854, 0.541, 0.7056], ["O", 0.4719, 0.6608, 0.9156], ["O", 0.2576, 0.286, 0.642], ["P", 0.4191, 0.4446, 0.8631], ["O", 0.4298, 0.3225, 0.9188], ["O", 0.8617, 0.6623, 0.6023], ["O", 0.5714, 0.0304, 0.7984], ["O", 0.6705, 0.9984, 0.6912], ["P", 0.9966, 0.6566, 0.6151], ["Zn", 0.5683, 0.5438, 0.9197], ["P", 0.328, 0.6121, 0.8998], ["Zn", 0.6959, 0.2968, 0.7062], ["O", 0.7741, 0.1605, 0.874], ["O", 0.1746, 0.8386, 0.9657], ["O", 0.7525, 0.5663, 0.9197], ["O", 0.9059, 0.0921, 0.7085], ["O", 0.0037, 0.0319, 0.604], ["O", 0.4958, 0.4657, 0.6848], ["O", 0.8869, 0.1282, 0.9173], ["Zn", 0.6164, 0.6671, 0.6226], ["O", 0.0113, 0.0162, 0.9675], ["O", 0.0317, 0.8941, 0.7102], ["O", 0.0628, 0.7033, 0.8145], ["O", 0.5358, 0.1019, 0.749], ["O", 0.4917, 0.5005, 0.6017], ["O", 0.8486, 0.2692, 0.688], ["P", 0.515, 0.9866, 0.6863], ["O", 0.7869, 0.5766, 0.8221], ["O", 0.4296, 0.441, 0.8319], ["O", 0.8607, 0.6688, 0.9652], ["O", 0.7442, 0.2568, 0.9196], ["P", 0.6093, 0.4582, 0.6639], ["O", 0.584, 0.2291, 0.8298], ["Zn", 0.2064, 0.0339, 0.6903], ["O", 0.2707, 0.5851, 0.7448], ["P", 0.754, 0.1336, 0.9053], ["O", 0.3238, 0.7467, 0.891], ["O", 0.058, 0.8702, 0.7634], ["O", 0.3355, 0.676, 0.6032], ["P", 0.4469, 0.5853, 0.6849], ["O", 0.5185, 0.0108, 0.9655], ["O", 0.4448, 0.8954, 0.6614], ["P", 0.4809, 0.0662, 0.8227], ["Zn", 0.5871, 0.4235, 0.8173], ["O", 0.9962, 0.6418, 0.6455], ["O", 0.3173, 0.2781, 0.8723], ["O", 0.0749, 0.3895, 0.6469], ["P", 0.6771, 0.1757, 0.6136], ["O", 0.7783, 0.4169, 0.7371], ["O", 0.6792, 0.8456, 0.9646], ["O", 0.1325, 0.7966, 0.603], ["O", 0.5307, 0.1328, 0.6896], ["P", 0.7578, 0.3933, 0.7676], ["Zn", 0.1576, 0.6526, 0.9445], ["P", 0.9903, 0.9041, 0.7399], ["O", 0.175, 0.1986, 0.698], ["P", 0.8896, 0.6865, 0.9321], ["O", 0.7655, 0.2433, 0.7733], ["Zn", 0.8537, 0.9648, 0.9415], ["Zn", 0.5165, 0.8409, 0.9442], ["O", 0.5095, 0.3244, 0.6447], ["Zn", 0.1489, 0.9812, 0.9446], ["O", 0.3392, 0.6927, 0.9649], ["O", 0.0535, 0.0862, 0.7448], ["O", 0.1949, 0.0943, 0.9106], ["O", 0.4383, 0.6252, 0.6547], ["O", 0.6704, 0.3066, 0.6003]]}, "structure_after_r2scan": {"lattice_angstrom": [[9.228, 5.328, 0.0], [-9.228, 5.328, 0.0], [0.0, 0.0, 48.226]], "sites_fractional": [["Si", 0.9996, 0.5003, 0.5664], ["Si", 0.1611, 0.8283, 0.5684], ["Si", 0.0009, 0.0071, 0.5713], ["Si", 0.1677, 0.3353, 0.5672], ["Si", 0.3322, 0.6654, 0.5691], ["Si", 0.3321, 0.1682, 0.5703], ["Si", 0.4959, 0.498, 0.569], ["Si", 0.6646, 0.8341, 0.57], ["Si", 0.5026, 0.0022, 0.5663], ["Si", 0.6659, 0.3306, 0.5664], ["Si", 0.8366, 0.6674, 0.5678], ["Si", 0.8322, 0.1668, 0.5659], ["C", 0.1668, 0.6665, 0.5548], ["C", 0.3309, 0.9987, 0.5575], ["C", 0.1685, 0.1674, 0.5556], ["C", 0.3338, 0.5024, 0.5546], ["C", 0.4989, 0.8335, 0.5557], ["C", 0.4988, 0.3314, 0.556], ["C", 0.668, 0.6676, 0.5569], ["C", 0.8315, 0.9992, 0.556], ["C", 0.6659, 0.1664, 0.553], ["C", 0.8314, 0.4989, 0.5546], ["C", 1.0, 0.8368, 0.556], ["C", 0.9981, 0.3336, 0.5546], ["Si", 0.1671, 0.6665, 0.5159], ["Si", 0.3321, 0.9995, 0.5166], ["Si", 0.1674, 0.1665, 0.5166], ["Si", 0.3335, 0.5006, 0.5161], ["Si", 0.4999, 0.8329, 0.5162], ["Si", 0.4989, 0.3328, 0.5164], ["Si", 0.6673, 0.6673, 0.5168], ["Si", 0.833, 0.9992, 0.5165], ["Si", 0.6665, 0.1664, 0.5148], ["Si", 0.8326, 0.4997, 0.5156], ["Si", 1.0, 0.8346, 0.5166], ["Si", 0.9997, 0.3335, 0.5156], ["C", 0.1667, 0.5, 0.5031], ["C", 0.3333, 0.8333, 0.5031], ["C", 0.1667, 1.0, 0.5031], ["C", 0.3333, 0.3333, 0.5031], ["C", 0.5, 0.6667, 0.5031], ["C", 0.5, 0.1667, 0.5031], ["C", 0.6667, 0.5, 0.5031], ["C", 0.8333, 0.8333, 0.5031], ["C", 0.6667, 1.0, 0.5031], ["C", 0.8333, 0.3333, 0.5031], ["C", 0.0, 0.6667, 0.5031], ["C", 0.0, 0.1667, 0.5031], ["Si", 0.1667, 0.5, 0.4638], ["Si", 0.3333, 0.8333, 0.4638], ["Si", 0.1667, 1.0, 0.4638], ["Si", 0.3333, 0.3333, 0.4638], ["Si", 0.5, 0.6667, 0.4638], ["Si", 0.5, 0.1667, 0.4638], ["Si", 0.6667, 0.5, 0.4638], ["Si", 0.8333, 0.8333, 0.4638], ["Si", 0.6667, 1.0, 0.4638], ["Si", 0.8333, 0.3333, 0.4638], ["Si", 0.0, 0.6667, 0.4638], ["Si", 0.0, 0.1667, 0.4638], ["C", 0.1667, 0.6667, 0.4508], ["C", 0.3333, 0.0, 0.4508], ["C", 0.1667, 0.1667, 0.4508], ["C", 0.3333, 0.5, 0.4508], ["C", 0.5, 0.8333, 0.4508], ["C", 0.5, 0.3333, 0.4508], ["C", 0.6667, 0.6667, 0.4508], ["C", 0.8333, 0.0, 0.4508], ["C", 0.6667, 0.1667, 0.4508], ["C", 0.8333, 0.5, 0.4508], ["C", 0.0, 0.8333, 0.4508], ["C", 0.0, 0.3333, 0.4508], ["Si", 0.1667, 0.6667, 0.4116], ["Si", 0.3333, 0.0, 0.4116], ["Si", 0.1667, 0.1667, 0.4116], ["Si", 0.3333, 0.5, 0.4116], ["Si", 0.5, 0.8333, 0.4116], ["Si", 0.5, 0.3333, 0.4116], ["Si", 0.6667, 0.6667, 0.4116], ["Si", 0.8333, 0.0, 0.4116], ["Si", 0.6667, 0.1667, 0.4116], ["Si", 0.8333, 0.5, 0.4116], ["Si", 0.0, 0.8333, 0.4116], ["Si", 0.0, 0.3333, 0.4116], ["C", 1.0, 0.5, 0.3987], ["C", 0.1667, 0.8333, 0.3987], ["C", 0.0, 0.0, 0.3987], ["C", 0.1667, 0.3333, 0.3987], ["C", 0.3333, 0.6667, 0.3987], ["C", 0.3333, 0.1667, 0.3987], ["C", 0.5, 0.5, 0.3987], ["C", 0.6667, 0.8333, 0.3987], ["C", 0.5, 1.0, 0.3987], ["C", 0.6667, 0.3333, 0.3987], ["C", 0.8333, 0.6667, 0.3987], ["C", 0.8333, 0.1667, 0.3987], ["Si", 1.0, 0.5, 0.3594], ["Si", 0.1667, 0.8333, 0.3594], ["Si", 0.0, 0.0, 0.3594], ["Si", 0.1667, 0.3333, 0.3594], ["Si", 0.3333, 0.6667, 0.3594], ["Si", 0.3333, 0.1667, 0.3594], ["Si", 0.5, 0.5, 0.3594], ["Si", 0.6667, 0.8333, 0.3594], ["Si", 0.5, 1.0, 0.3594], ["Si", 0.6667, 0.3333, 0.3594], ["Si", 0.8333, 0.6667, 0.3594], ["Si", 0.8333, 0.1667, 0.3594], ["C", 0.1667, 0.6667, 0.3463], ["C", 0.3333, 0.0, 0.3463], ["C", 0.1667, 0.1667, 0.3463], ["C", 0.3333, 0.5, 0.3463], ["C", 0.5, 0.8333, 0.3463], ["C", 0.5, 0.3333, 0.3463], ["C", 0.6667, 0.6667, 0.3463], ["C", 0.8333, 0.0, 0.3463], ["C", 0.6667, 0.1667, 0.3463], ["C", 0.8333, 0.5, 0.3463], ["C", 0.0, 0.8333, 0.3463], ["C", 0.0, 0.3333, 0.3463], ["H", 0.1667, 0.6667, 0.3241], ["H", 0.3333, 0.0, 0.3241], ["H", 0.1667, 0.1667, 0.3241], ["H", 0.3333, 0.5, 0.3241], ["H", 0.5, 0.8333, 0.3241], ["H", 0.5, 0.3333, 0.3241], ["H", 0.6667, 0.6667, 0.3241], ["H", 0.8333, 0.0, 0.3241], ["H", 0.6667, 0.1667, 0.3241], ["H", 0.8333, 0.5, 0.3241], ["H", 0.0, 0.8333, 0.3241], ["H", 0.0, 0.3333, 0.3241], ["Si", 0.0048, 0.4989, 0.9994], ["Si", 0.1695, 0.8359, 0.0006], ["Si", 0.001, 0.0015, 0.9998], ["Si", 0.169, 0.3327, 0.0004], ["Si", 0.3336, 0.6692, 0.9982], ["Si", 0.3319, 0.1633, 0.0009], ["Si", 0.5041, 0.5049, 0.9985], ["Si", 0.6678, 0.8366, 0.9986], ["Si", 0.4982, 0.9998, 0.9994], ["Si", 0.6669, 0.3346, 0.0072], ["Si", 0.8381, 0.6706, 0.9994], ["Si", 0.8385, 0.1717, 0.9994], ["C", 0.1674, 0.6671, 0.0128], ["C", 0.3353, 0.0004, 0.0139], ["C", 0.1673, 0.1664, 0.0138], ["C", 0.336, 0.5029, 0.0122], ["C", 0.5007, 0.8339, 0.0122], ["C", 0.5, 0.3349, 0.013], ["C", 0.6707, 0.6701, 0.0119], ["C", 0.834, 0.0026, 0.0122], ["C", 0.6683, 0.1672, 0.0128], ["C", 0.8365, 0.5017, 0.0123], ["C", 0.0016, 0.8348, 0.0133], ["C", 0.0027, 0.3341, 0.0134], ["Si", 0.1673, 0.6665, 0.0518], ["Si", 0.3332, 0.9994, 0.0524], ["Si", 0.1661, 0.166, 0.0523], ["Si", 0.334, 0.5013, 0.0515], ["Si", 0.4994, 0.8327, 0.0515], ["Si", 0.4992, 0.3335, 0.0528], ["Si", 0.6673, 0.6679, 0.0515], ["Si", 0.8337, 0.0004, 0.0516], ["Si", 0.6667, 0.1659, 0.0527], ["Si", 0.8345, 0.5009, 0.0526], ["Si", 0.0001, 0.834, 0.052], ["Si", 0.001, 0.3333, 0.0521], ["C", 0.1667, 0.5, 0.0652], ["C", 0.3333, 0.8333, 0.0652], ["C", 0.1667, 1.0, 0.0652], ["C", 0.3333, 0.3333, 0.0652], ["C", 0.5, 0.6667, 0.0652], ["C", 0.5, 0.1667, 0.0652], ["C", 0.6667, 0.5, 0.0652], ["C", 0.8333, 0.8333, 0.0652], ["C", 0.6667, 1.0, 0.0652], ["C", 0.8333, 0.3333, 0.0652], ["C", 0.0, 0.6667, 0.0652], ["C", 0.0, 0.1667, 0.0652], ["Si", 0.1667, 0.5, 0.1044], ["Si", 0.3333, 0.8333, 0.1044], ["Si", 0.1667, 1.0, 0.1044], ["Si", 0.3333, 0.3333, 0.1044], ["Si", 0.5, 0.6667, 0.1044], ["Si", 0.5, 0.1667, 0.1044], ["Si", 0.6667, 0.5, 0.1044], ["Si", 0.8333, 0.8333, 0.1044], ["Si", 0.6667, 1.0, 0.1044], ["Si", 0.8333, 0.3333, 0.1044], ["Si", 0.0, 0.6667, 0.1044], ["Si", 0.0, 0.1667, 0.1044], ["C", 0.1667, 0.6667, 0.1175], ["C", 0.3333, 0.0, 0.1175], ["C", 0.1667, 0.1667, 0.1175], ["C", 0.3333, 0.5, 0.1175], ["C", 0.5, 0.8333, 0.1175], ["C", 0.5, 0.3333, 0.1175], ["C", 0.6667, 0.6667, 0.1175], ["C", 0.8333, 0.0, 0.1175], ["C", 0.6667, 0.1667, 0.1175], ["C", 0.8333, 0.5, 0.1175], ["C", 0.0, 0.8333, 0.1175], ["C", 0.0, 0.3333, 0.1175], ["Si", 0.1667, 0.6667, 0.1566], ["Si", 0.3333, 0.0, 0.1566], ["Si", 0.1667, 0.1667, 0.1566], ["Si", 0.3333, 0.5, 0.1566], ["Si", 0.5, 0.8333, 0.1566], ["Si", 0.5, 0.3333, 0.1566], ["Si", 0.6667, 0.6667, 0.1566], ["Si", 0.8333, 0.0, 0.1566], ["Si", 0.6667, 0.1667, 0.1566], ["Si", 0.8333, 0.5, 0.1566], ["Si", 0.0, 0.8333, 0.1566], ["Si", 0.0, 0.3333, 0.1566], ["C", 1.0, 0.5, 0.1696], ["C", 0.1667, 0.8333, 0.1696], ["C", 0.0, 0.0, 0.1696], ["C", 0.1667, 0.3333, 0.1696], ["C", 0.3333, 0.6667, 0.1696], ["C", 0.3333, 0.1667, 0.1696], ["C", 0.5, 0.5, 0.1696], ["C", 0.6667, 0.8333, 0.1696], ["C", 0.5, 1.0, 0.1696], ["C", 0.6667, 0.3333, 0.1696], ["C", 0.8333, 0.6667, 0.1696], ["C", 0.8333, 0.1667, 0.1696], ["Si", 1.0, 0.5, 0.2088], ["Si", 0.1667, 0.8333, 0.2088], ["Si", 0.0, 0.0, 0.2088], ["Si", 0.1667, 0.3333, 0.2088], ["Si", 0.3333, 0.6667, 0.2088], ["Si", 0.3333, 0.1667, 0.2088], ["Si", 0.5, 0.5, 0.2088], ["Si", 0.6667, 0.8333, 0.2088], ["Si", 0.5, 1.0, 0.2088], ["Si", 0.6667, 0.3333, 0.2088], ["Si", 0.8333, 0.6667, 0.2088], ["Si", 0.8333, 0.1667, 0.2088], ["C", 0.1667, 0.6667, 0.2219], ["C", 0.3333, 0.0, 0.2219], ["C", 0.1667, 0.1667, 0.2219], ["C", 0.3333, 0.5, 0.2219], ["C", 0.5, 0.8333, 0.2219], ["C", 0.5, 0.3333, 0.2219], ["C", 0.6667, 0.6667, 0.2219], ["C", 0.8333, 0.0, 0.2219], ["C", 0.6667, 0.1667, 0.2219], ["C", 0.8333, 0.5, 0.2219], ["C", 0.0, 0.8333, 0.2219], ["C", 0.0, 0.3333, 0.2219], ["H", 0.1667, 0.6667, 0.2441], ["H", 0.3333, 0.0, 0.2441], ["H", 0.1667, 0.1667, 0.2441], ["H", 0.3333, 0.5, 0.2441], ["H", 0.5, 0.8333, 0.2441], ["H", 0.5, 0.3333, 0.2441], ["H", 0.6667, 0.6667, 0.2441], ["H", 0.8333, 0.0, 0.2441], ["H", 0.6667, 0.1667, 0.2441], ["H", 0.8333, 0.5, 0.2441], ["H", 0.0, 0.8333, 0.2441], ["H", 0.0, 0.3333, 0.2441], ["O", 0.4146, 0.9088, 0.8452], ["O", 0.996, 0.5208, 0.6007], ["Zn", 0.0056, 0.4718, 0.6698], ["O", 0.008, 0.686, 0.9238], ["O", 0.6863, 0.5796, 0.6478], ["Zn", 0.4784, 0.835, 0.6244], ["P", 0.0657, 0.1592, 0.7196], ["O", 0.3903, 0.0743, 0.8903], ["O", 0.6555, 0.9425, 0.7589], ["O", 0.285, 0.8115, 0.7582], ["Zn", 0.7366, 0.2334, 0.8483], ["O", 0.6739, 0.1618, 0.6438], ["O", 0.5394, 0.6857, 0.7018], ["O", 0.1662, 0.3246, 0.9667], ["Zn", 0.037, 0.1941, 0.6292], ["Zn", 0.1522, 0.8119, 0.7891], ["P", 0.1925, 0.4829, 0.7208], ["P", 0.3561, 0.9245, 0.7368], ["O", 0.8398, 0.1895, 0.9655], ["O", 0.3434, 0.1638, 0.605], ["O", 0.1603, 0.3414, 0.5997], ["O", 0.3086, 0.4828, 0.8704], ["O", 0.0948, 0.3092, 0.7299], ["O", 0.3285, 0.1618, 0.9676], ["O", 0.7132, 0.4155, 0.6784], ["O", 0.5418, 0.4718, 0.873], ["P", 0.3188, 0.1597, 0.8987], ["O", 0.878, 0.0691, 0.6566], ["Zn", 0.0195, 0.3374, 0.945], ["O", 0.2837, 0.0535, 0.6527], ["O", 0.428, 0.8686, 0.7133], ["O", 0.2852, 0.4701, 0.6951], ["Zn", 0.2535, 0.4866, 0.6284], ["O", 0.5913, 0.3341, 0.7786], ["P", 0.3342, 0.1933, 0.6368], ["O", 0.8109, 0.1711, 0.6004], ["O", 0.8191, 0.7617, 0.9208], ["O", 0.5359, 0.0274, 0.6014], ["O", 0.6458, 0.8287, 0.6042], ["O", 0.3065, 0.9909, 0.807], ["O", 0.8672, 0.4573, 0.7844], ["P", 0.8315, 0.108, 0.6824], ["O", 0.0107, 0.4943, 0.9658], ["Zn", 0.4005, 0.8942, 0.8847], ["P", 0.8858, 0.522, 0.8164], ["P", 0.6045, 0.0353, 0.7716], ["O", 0.1604, 0.4288, 0.914], ["O", 0.2879, 0.9979, 0.7227], ["O", 0.8884, 0.4058, 0.8347], ["O", 0.8109, 0.8075, 0.7426], ["Zn", 0.6446, 0.8062, 0.7314], ["O", 0.5704, 0.9237, 0.9076], ["O", 0.5056, 0.4991, 0.9653], ["Zn", 0.3358, 0.3336, 0.9505], ["Zn", 0.6585, 0.1459, 0.9466], ["O", 0.09, 0.5226, 0.7074], ["O", 0.4383, 0.5896, 0.9156], ["O", 0.2524, 0.2691, 0.6428], ["P", 0.3925, 0.4001, 0.8609], ["O", 0.4142, 0.2912, 0.9174], ["O", 0.8637, 0.6598, 0.6026], ["O", 0.5339, 0.9761, 0.8], ["O", 0.6687, 0.9814, 0.6907], ["P", 0.9984, 0.6541, 0.6152], ["Zn", 0.575, 0.5033, 0.913], ["P", 0.2942, 0.5478, 0.9002], ["Zn", 0.6894, 0.2752, 0.7046], ["O", 0.725, 0.0758, 0.867], ["O", 0.1772, 0.8425, 0.9671], ["O", 0.7393, 0.4995, 0.9266], ["O", 0.9037, 0.0773, 0.7085], ["O", 0.0022, 0.025, 0.6039], ["O", 0.4943, 0.4458, 0.6841], ["O", 0.8442, 0.0548, 0.9112], ["Zn", 0.6116, 0.657, 0.6229], ["O", 0.0015, 0.9986, 0.9661], ["O", 0.0099, 0.8659, 0.7087], ["O", 0.0285, 0.6604, 0.8148], ["O", 0.5011, 0.0567, 0.7513], ["O", 0.4866, 0.4924, 0.6018], ["O", 0.8473, 0.2538, 0.688], ["P", 0.5116, 0.9644, 0.6864], ["O", 0.7521, 0.5335, 0.8219], ["O", 0.3934, 0.3921, 0.8297], ["O", 0.8569, 0.6717, 0.966], ["O", 0.7162, 0.1987, 0.91], ["P", 0.6066, 0.439, 0.6628], ["O", 0.544, 0.1757, 0.8301], ["Zn", 0.1878, 0.0017, 0.6885], ["O", 0.2876, 0.561, 0.7439], ["P", 0.7185, 0.0638, 0.8986], ["O", 0.2851, 0.685, 0.8963], ["O", 0.0367, 0.8337, 0.7616], ["O", 0.3339, 0.6723, 0.6032], ["P", 0.4418, 0.5619, 0.6837], ["O", 0.5041, 0.009, 0.966], ["O", 0.4417, 0.8748, 0.6613], ["P", 0.4381, 0.0142, 0.8226], ["Zn", 0.555, 0.3778, 0.816], ["O", 0.0004, 0.6393, 0.6456], ["O", 0.2957, 0.2366, 0.8715], ["O", 0.0737, 0.383, 0.647], ["P", 0.6768, 0.171, 0.6138], ["O", 0.7594, 0.37, 0.7383], ["O", 0.6691, 0.8437, 0.9646], ["O", 0.1337, 0.7941, 0.603], ["O", 0.5218, 0.1076, 0.6904], ["P", 0.7294, 0.3463, 0.7685], ["Zn", 0.1515, 0.6732, 0.9462], ["P", 0.9725, 0.8762, 0.7386], ["O", 0.1717, 0.1733, 0.6983], ["P", 0.8588, 0.654, 0.933], ["O", 0.7287, 0.1947, 0.7764], ["Zn", 0.8436, 0.9316, 0.9398], ["Zn", 0.5026, 0.7693, 0.9404], ["O", 0.5038, 0.303, 0.6444], ["Zn", 0.1665, 0.9943, 0.948], ["O", 0.3282, 0.6799, 0.9641], ["O", 0.0459, 0.059, 0.7445], ["O", 0.171, 0.0682, 0.9117], ["O", 0.4342, 0.6039, 0.6538], ["O", 0.6714, 0.3028, 0.6008]]}, "definitions": "The barrier for holes is the channel's valence edge less the insulator's, and that for electrons is the insulator's conduction edge less the channel's. By our own rule, the glass's valence edge passes over one filled level for every 20 anions, which in oxides usually puts it 0.2 to 0.7 eV under the highest, and with nitrogen can put it further. Its conduction edge passes over up to as many empty levels that are spread over fewer than ten atoms.", "run_times": ["r²SCAN and HSE06 on the channel's crystal (8 atoms): 8 s on 16 vCPUs (Intel Xeon).", "melt, quench and vibrations of the glass with PET-MAD, 6 runs (121 atoms): 2,062 to 3,114 s each on 4 vCPUs (AMD EPYC).", "r²SCAN relaxation of the glass in the DFT code, 6 runs (121 atoms): 176 to 872 s each on 16 vCPUs (AMD EPYC, Intel Xeon).", "levels of the glass in the DFT code, once with HSE06 and twice with dielectric-dependent PBE0, 6 runs (121 atoms): 403 to 931 s each on 16 vCPUs (AMD EPYC, Intel Xeon).", "melt and quench of the insulator on the channel with PET-MAD, 10 runs (290 atoms): 1,083 to 2,043 s each on 16 vCPUs (AMD EPYC, Intel Xeon).", "r²SCAN relaxation of the stack in the DFT code, 10 runs (386 atoms): 323 to 937 s each on 16 vCPUs (Intel Xeon)."]}